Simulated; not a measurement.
{"property": "adsorption energy", "adsorbate": "HCHO", "adsorbate_name": "formaldehyde", "adsorbate_formula": "CH2O", "surface": "α-quartz SiO₂(0001) with 9.7 geminal silanols per nm²", "series": ["Adsorption of HCHO on hydroxylated SiO₂, changing its form and face"], "definition": "The energy of the slab with one adsorbate, less those of the relaxed clean slab and the free adsorbate, so that a negative one means binding. It has no zero-point, thermal or spin–orbit term.", "method": "Plane-wave PAW DFT, with a dipole correction and Gaussian smearing of 0.01 eV, extrapolated to none. r²SCAN+rVV10 relaxed the slabs at a cutoff of 570 eV with the Γ point. rev-vdW-DF2, RPBE-D3, HSE06-D3 and ωB97M-V are self-consistent single points on those structures, at 510 eV (570 for ωB97M-V). D3 is the dftd3 library's, with zero damping for RPBE and Becke–Johnson damping for HSE06. The free adsorbate is in a box, at Γ. The DFT code's cutoffs are the middle of a smooth edge, and its single points have its search for lower electronic states. The slab's runs have no spin, and that with the adsorbate was tested for a magnetic state.", "slab": "The slab was cut from the bulk crystal, with five planes of Si. Its lowest layers are held at the bulk's places, and their cut bonds are capped with OH. Its top was annealed with the learned potential PET-MAD-S 1.6, and r²SCAN+rVV10 then chose among several forms. Its cell has 35 Si, 84 O and 28 H, and one adsorbate on one side, which is 0.70 per nm².", "search": "The learned potential PET-MAD with D3 proposed poses from 80 starts and 48 further moves, and a second search proposed other sites for a product. DFT took a few steps in 12 trials, and went on to relax 5. The search was for the whole molecule, and didn't look for its reactions, whose products may lie much lower. Starts were put in contact, so a barrier may lie between the gas and a structure here.", "known_errors": "Against 14 measured energies of small molecules on hydroxylated silica, r²SCAN+rVV10 failed our check. It missed them by 0.51 eV on average (95% of their mean), mostly binding too strongly, and changes between like cases by 0.30 eV (326%). The other methods' errors in the energies were 83% in rev-vdW-DF2, 78% in RPBE-D3, 101% in HSE06-D3 and 93% in ωB97M-V. All but one of those cases set a powder against the best site of a small patch of glass, which has deep hollows and strained Si. They leave out additions across a Si–O bond, by a rule made after the first results. On quartz, the one crystal, r²SCAN+rVV10's error was 5%. In 76 adsorptions of molecules on silicon and, less often, its oxide and nitride, mostly weak ones, the mean differences from our values corrected to CCSD(T) were 8% (0.05 eV) for r²SCAN+rVV10, 10% for rev-vdW-DF2, 12% for ωB97M-V, 15% for RPBE-D3 and 17% for HSE06-D3. In 70 random cases, two searches that were at least as thorough as this one differed by over 0.05 eV in five (by up to 1.2 eV, or about 50%), and in a sixth only one of them found a minimum with the molecule whole. So a lower structure is missed in a few per cent or more. In 25 cases, 1.3 to 2 times the area moved the energy by 0.02 eV on average (1%), and 0.19 at most. In 27 cases on nine crystalline faces, a slab half as thick again moved it by 0.01 eV on average (1%) and 0.08 at most, but on rutile TiO₂(110) the thickness moved it by up to 0.3 eV (12%).", "adsorption_energy_eV": {"r²SCAN+rVV10": -0.39, "rev-vdW-DF2": -0.32, "RPBE-D3": -0.26, "HSE06-D3": -0.34, "ωB97M-V": -0.37}, "agreement": "The 5 functionals agree on the sign. They span 0.13 eV, or 33% of r²SCAN+rVV10's value.", "lower_product_from_another_start": {"about": "So in r²SCAN+rVV10 the whole adsorbate is at best metastable. The barrier to this wasn't calculated and may be high, and other products may lie lower.", "binding": "It has become CH3O2 (with OH from the slab, bonded to the surface's Si). Within the slab 1 Si–O bond opened.", "energy_from_the_same_zero_eV": {"r²SCAN+rVV10": -0.84, "rev-vdW-DF2": -0.7, "RPBE-D3": -0.48, "HSE06-D3": -0.83, "ωB97M-V": -0.74}}, "in_r²SCAN+rVV10": {"geometry": {"about": "A bond here is a distance within 0.4 Å of the sum of two covalent radii, or 0.3 Å with H.", "binding": "No atom of it is within bonding distance of the surface. It accepts 1 hydrogen bond.", "hydrogen_bonds_ang": [{"surface O–H···O": 1.87}], "height_of_its_lowest_O_over_the_outermost_O_ang": 1.58, "its_most_changed_bonds_free_and_adsorbed_ang": {"C–O": [[1.198, 1.207]], "C–H": [[1.109, 1.103], [1.109, 1.103]]}, "largest_move_in_the_slab_but_for_H_ang": {"O": 0.25}, "shortest_distance_to_its_periodic_images_ang": 11.05}, "parts_of_the_energy_eV": {"straining_the_slab": 0.19, "straining_the_adsorbate": 0.01, "joining_the_two_in_those_shapes": -0.59}, "rVV10's_term_within_the_whole_eV": -0.12, "bader_charges_e": {"net_on_the_adsorbate's_atoms": 0.01, "at_its_closest_bonds_before_and_after": {"surface H (which had bonds to 1 O)": [0.64, 0.65], "adsorbate O (which had bonds to 1 C)": [-1.14, -1.17]}}, "dipole_of_the_free_adsorbate_debye": 2.3, "shift_of_the_vacuum_level_on_adsorption_eV": -0.45, "vibrations": {"about": "Harmonic and unscaled. The slab is fixed. Modes against the surface are rough, and those under 100 cm⁻¹ aren't listed.", "free_per_cm": [2906, 2856, 1813, 1530, 1265, 1194], "adsorbed_per_cm": [2998, 2919, 1779, 1525, 1268, 1200, 299, 171, 141, 114], "change_of_zero_point_energy_on_adsorption_eV": 0.06}, "other_relaxed_structures": [{"binding": "No atom of it is within bonding distance of the surface, and it has no ordinary hydrogen bond.", "energy_from_the_same_zero_eV": -0.35}], "structure": {"about": "In Å, from the slab's nearest atom, with z along the outward normal.", "cell_ang": [[12.878, 0.0, 0.0], [-6.439, 11.153, 0.0], [0.0, 0.0, 26.0]], "adsorbate": ["C -1.58 -1.88 1.37", "O -0.55 -1.60 0.80", "H -2.37 -1.13 1.55", "H -1.76 -2.90 1.74"], "nearest_atoms_of_the_slab": ["H 0.00 0.00 0.00", "H -3.15 -0.96 -0.88", "O -2.74 -0.08 -0.91", "O 0.64 0.50 -0.54", "O -3.31 -2.75 -0.67", "H 1.74 -2.53 -0.76", "O -1.11 -2.69 -2.15", "O 2.18 -1.69 -1.01", "O -1.60 -4.84 -0.94", "H 0.41 -4.45 -0.66", "Si 1.42 -0.41 -1.64", "H -4.26 -2.96 -0.71", "Si -2.35 -3.61 -1.68", "O 1.37 -4.28 -0.65", "H -2.01 -5.72 -0.78"]}}, "orbital_levels_from_the_vacuum_eV": {"about": "A thin slab's edges differ from a thick crystal's, and may be those of either face. An empty level within 1.2 eV of the vacuum is left out.", "r²SCAN+rVV10": {"clean_slab_over_the_whole_zone": {"highest_filled": -8.37, "lowest_empty": -1.91}, "free_adsorbate": {"highest_filled": -6.51, "lowest_empty": -2.29}, "with_the_adsorbate_on_the_mesh": {"highest_filled": -7.04, "lowest_empty": -2.57, "shares_of_those_on_the_adsorbate": [0.93, 0.95]}}, "HSE06": {"clean_slab_over_the_whole_zone": {"highest_filled": -9.29, "lowest_empty": -1.64}, "free_adsorbate": {"highest_filled": -7.45, "lowest_empty": -1.79}, "with_the_adsorbate_on_the_mesh": {"highest_filled": -7.92, "lowest_empty": -1.98, "shares_of_those_on_the_adsorbate": [0.93, 0.95]}}}, "runs_below": "They are those on the slab with its adsorbate, and any that ran out of memory. The references' had like inputs, and are left out with their warnings. The first steps were stopped after six on purpose, which the DFT code can call a failure.", "run_times": ["search for poses with the learned potential PET-MAD-S 1.6.0 and D3 (151 atoms): 1,659 s on 16 vCPUs (AMD EPYC).", "r²SCAN+rVV10 first steps from several poses in the DFT code, 4 runs (151 atoms): 177 to 404 s each on 8 vCPUs (AMD EPYC, Intel Xeon).", "r²SCAN+rVV10 relaxation, 5 runs (151 atoms): 23 to 193 s each on 8 vCPUs (AMD EPYC, Intel Xeon).", "relaxations with a learned potential, and not DFT (151 atoms): 22 s on one shared H100.", "r²SCAN+rVV10 forces at displaced structures, for vibrations, in the DFT code (151 atoms): 1,060 s on 8 vCPUs (Intel Xeon).", "r²SCAN+rVV10 single point, 4 runs (151 atoms): 75 to 379 s each on 8 vCPUs (AMD EPYC, Intel Xeon).", "rev-vdW-DF2 and RPBE single points, 2 runs (151 atoms): 30 to 34 s each on 8 vCPUs (AMD EPYC).", "HSE06 single point, 2 runs (151 atoms): 272 to 829 s each on 8 vCPUs (AMD EPYC, Intel Xeon).", "ωB97M-V single point, 2 runs (151 atoms): 691 to 1,070 s each on 8 vCPUs (AMD EPYC)."]}